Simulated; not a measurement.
{"formula": "C6H10CoN2O8", "space_group": "C2/c", "property": "electric field gradients and quadrupole couplings", "method": {"name": "r²SCAN+U+rVV10 (U = 2.3 eV on Co)", "program": "dft", "known_error": "In our tests on 74 crystals, none a known magnet or with a U, 83 quadrupole couplings lay typically 10% from the measured ones, but small ones can be far off, and in four salts with nearly degenerate d orbitals Fe's Mössbauer splittings were mostly 1.6 to 3 times too large."}, "notes": ["The gradients are for atoms at rest. Vzz is the tensor's principal value of largest size. A coupling is the size of eQVzz/h, for the isotope's tabulated quadrupole moment Q (Stone, IAEA, INDC(NDS)-0833, 2021). A site's number counts its element's sites in the structure's order.", "The gradients are those of the magnetic state, whose order, uneven filling of the orbitals or slight distortion can give a site a gradient or an asymmetry that the structure's symmetry forbids. Where it makes a site's atoms differ, the largest is given. An NQR line leaves out the hyperfine field of that order, which would split it.", "Our tests had no ²H, and no ¹⁴N in a molecule. Where water or a CH₃, NH₃ or NH₄ group turns, a measured coupling is an average, and can be far smaller.", "The remaining notes are on the crystal's structure and ground state.", "In our tests on oxides, the gap in r²SCAN with a U missed measured ones by 0.5 eV on average, and was about as often too wide as too narrow.", "r²SCAN+U+rVV10 can choose the wrong magnetic order, or give one to a crystal that really has none."], "caution": "Some of these results are doubtful; see the notes after them.", "values": {"sites": {"N": {"Vzz_1e21_V_per_m2": -7.94, "asymmetry": 0.38, "isotope": "14N", "quadrupole_coupling_size_MHz": 3.93, "highest_NQR_line_MHz": 3.31}, "H1": {"Vzz_1e21_V_per_m2": 2.75, "asymmetry": 0.07, "isotope": "2H", "quadrupole_coupling_size_MHz": 0.19, "highest_NQR_line_MHz": 0.146}, "H2": {"Vzz_1e21_V_per_m2": 3.38, "asymmetry": 0.09, "isotope": "2H", "quadrupole_coupling_size_MHz": 0.233, "highest_NQR_line_MHz": 0.181}, "H3": {"Vzz_1e21_V_per_m2": 3.49, "asymmetry": 0.12, "isotope": "2H", "quadrupole_coupling_size_MHz": 0.241, "highest_NQR_line_MHz": 0.188}, "H4": {"Vzz_1e21_V_per_m2": 3.84, "asymmetry": 0.11, "isotope": "2H", "quadrupole_coupling_size_MHz": 0.265, "highest_NQR_line_MHz": 0.206}, "H5": {"Vzz_1e21_V_per_m2": 2.49, "asymmetry": 0.12, "isotope": "2H", "quadrupole_coupling_size_MHz": 0.172, "highest_NQR_line_MHz": 0.135}, "Co": {"Vzz_1e21_V_per_m2": -14.9, "asymmetry": 0.21, "Vzz_axis": "at 63° to its shortest bond (to O)", "isotope": "59Co", "quadrupole_coupling_size_MHz": 151, "highest_NQR_line_MHz": 32.3}, "C1": {"Vzz_1e21_V_per_m2": 2.65, "asymmetry": 0.65}, "C2": {"Vzz_1e21_V_per_m2": 3.37, "asymmetry": 0.79}, "C3": {"Vzz_1e21_V_per_m2": 3.32, "asymmetry": 0.26}, "O1": {"Vzz_1e21_V_per_m2": -14.2, "asymmetry": 0.36, "isotope": "17O", "quadrupole_coupling_size_MHz": 8.79, "highest_NQR_line_MHz": 2.57}, "O2": {"Vzz_1e21_V_per_m2": 10.1, "asymmetry": 0.96, "isotope": "17O", "quadrupole_coupling_size_MHz": 6.25, "highest_NQR_line_MHz": 1.67}, "O3": {"Vzz_1e21_V_per_m2": -10.7, "asymmetry": 0.8, "isotope": "17O", "quadrupole_coupling_size_MHz": 6.61, "highest_NQR_line_MHz": 1.81}, "O4": {"Vzz_1e21_V_per_m2": -13.6, "asymmetry": 0.82, "isotope": "17O", "quadrupole_coupling_size_MHz": 8.45, "highest_NQR_line_MHz": 2.3}}}, "structure": {"cell": {"a": 12.455, "b": 7.252, "c": 11.706, "beta": 110.86}, "sites": [["N", "8f", 0.0905, 0.2047, 0.8584], ["H", "8f", 0.0905, 0.0801, 0.3435], ["H", "8f", 0.1087, 0.2359, 0.1229], ["H", "8f", 0.1799, 0.2993, 0.5812], ["H", "8f", 0.1842, 0.0933, 0.6274], ["H", "8f", 0.2337, 0.2152, 0.2192], ["Co", "4c", 0.25, 0.25, 0], ["C", "8f", 0.042, 0.3641, 0.8084], ["C", "8f", 0.0488, 0.047, 0.8027], ["C", "8f", 0.0795, 0.4722, 0.3931], ["O", "8f", 0.014, 0.3395, 0.3791], ["O", "8f", 0.1764, 0.4896, 0.4798], ["O", "8f", 0.1829, 0.1775, 0.1346], ["O", "8f", 0.1808, 0.2216, 0.6499]], "relaxed_in": "r²SCAN+U+rVV10 (U = 2.3 eV on Co)", "starting_structure": "a measured one from the Crystallography Open Database"}, "ground_state": {"method": "r²SCAN+U+rVV10", "program": "dft", "energy_above_hull_meV_per_atom": 141, "magnetic_order": "antiferromagnetic", "kind_of_order_is_decided_in_this_method": false}, "notes_on_the_results": {"notes": ["By Löwdin's projections, Co's d orbitals hold 7.22 electrons, and dxy + dx²−y² − (dxz + dyz)/2 − dz² is −0.47, with z along the axis of Vzz. These counts move charge from anions to cations, so they compare only between sites with like neighbours, and to about 0.03 electron. A positive imbalance makes Vzz more positive, but uneven p orbitals, which aren't counted, often outweigh it.", "Where the asymmetry is near 1, Vzz's sign and axis say little.", "The remaining notes are on the crystal's structure and ground state.", "The magnetic order is undecided, since the lowest states are too close to rank with confidence.", "The gap depends on the order: in r²SCAN+U+rVV10 and on the same k-points, another state, with a net moment of 3.0 μB per formula unit, has a gap that is 0.11 eV narrower.", "The electrons with a U may settle in several states, and this is the lowest that a search found in this cell."]}, "run_times": {"this_property": ["r²SCAN+U+rVV10 single point with electric field gradients (54 atoms, 75 k-points, spin-polarised): 58 s on 16 vCPUs (AMD EPYC).", "r²SCAN+U+rVV10 single point (54 atoms, 75 k-points, spin-polarised): 1.8 min on 16 vCPUs (Intel Xeon).", "Together these used 45 vCPU-minutes."]}}